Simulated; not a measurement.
{"formula": "Li2SrGeS4", "space_group": "I-42m", "property": "elastic stiffness", "method": {"name": "r²SCAN, from the stresses under strains of about 1% with the atoms relaxed, at 0 K", "program": "dft", "known_error": "In our tests of r²SCAN on semiconductors and insulators without moments, the bulk modulus was typically 6% from the measured one (167 crystals), and the shear modulus 4%, mostly too high (57)."}, "notes": ["The constants are the independent ones, in Voigt's notation, with x along a and y in the plane of a and b.", "The first three moduli are a polycrystal's, as Hill's means of Reuss's and Voigt's bounds, and they give the sound speeds and the Debye temperature. The hydrostatic bulk modulus is a single crystal's, in the limit of zero pressure. The minimum conductivity is Cahill's estimate of what vibrations alone would carry in the same solid fully disordered, at high temperature, and isn't the crystal's.", "An elastically stable crystal can still have unstable vibrations.", "The remaining notes are on the crystal's structure and ground state.", "The gap in r²SCAN is typically 20 to 30% too narrow, by our tests."], "structure": {"cell": {"a": 6.56, "c": 7.822}, "sites": [["Li", "4d", 0, 0.5, 0.25], ["Sr", "2a", 0, 0, 0], ["Ge", "2b", 0, 0, 0.5], ["S", "8i", 0.1959, 0.1959, 0.3379]], "relaxed_in": "r²SCAN", "starting_structure": "a measured one from the Crystallography Open Database"}, "values": {"bulk_modulus_GPa": 44.8, "shear_modulus_GPa": 25.5, "young_modulus_GPa": 64.4, "poisson_ratio": 0.26, "elastically_stable": true, "elastic_constants_GPa": {"C11": 88.0, "C12": 28.4, "C13": 30.6, "C33": 56.4, "C44": 27.1, "C66": 28.9}, "density_g_per_cm3": 2.98, "hydrostatic_bulk_modulus_GPa": 43.9, "bulk_modulus_bounds_GPa": [43.9, 45.7], "shear_modulus_bounds_GPa": [25.0, 26.1], "universal_anisotropy_index": 0.28, "bulk_over_shear_modulus": 1.76, "young_moduli_along_x_y_z_GPa": [69.4, 69.4, 40.3], "linear_compressibilities_along_x_y_z_per_TPa": [5.5, 5.5, 11.8], "longitudinal_sound_speed_km_per_s": 5.14, "transverse_sound_speed_km_per_s": 2.93, "mean_sound_speed_km_per_s": 3.25, "debye_temperature_K": 351, "minimum_lattice_thermal_conductivity_W_per_m_K": 0.8}, "measured": ["Measured: density 3.027 g/cm³ (tetragonal, X-ray density).", "Measured: density 3.027 g/cm³ (tetragonal, calculated from X-ray cell)."], "ground_state": {"method": "r²SCAN", "program": "dft", "energy_above_hull_meV_per_atom": 0, "magnetic_order": "none"}, "run_times": {"this_property": ["r²SCAN relaxation in a fixed cell for the elastic constants, 2 runs (8 atoms, 5×5×5 k-mesh, 4 steps): 7 to 10 s each on 16 vCPUs (AMD EPYC).", "r²SCAN relaxation in a fixed cell for the elastic constants, 3 runs (8 atoms, 5×5×5 k-mesh): from 13 s (2 steps) to 28 s (6 steps) on 4 vCPUs (AMD EPYC), summing to 65 s.", "Together these used 8.9 vCPU-minutes."]}}